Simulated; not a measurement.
{"formula": "Ba2AgRhO6", "space_group": "I4/m", "property": "plasma frequency and Fermi velocity", "method": {"name": "r²SCAN", "program": "The DFT code and BoltzTraP2 26.3.1", "known_error": "In our tests on 28 metals, its plasma frequencies missed the measured ones by 13% in the median and were mostly too high, most of all in the magnets Fe and FeSn, at 1.7 and 2.6 times the measured."}, "notes": ["BoltzTraP2 interpolated the bands from 2052 irreducible k-points. The sums over the Fermi surface are at 300 K, without spin–orbit coupling. The plasma frequency is Drude's, unscreened. All electrons are taken to have one mean free path λ, which isn't calculated. Correlations that make electrons heavier are left out.", "These are the figures of the magnetic order that is given, and can change much with that order.", "The remaining notes are on the crystal's structure and ground state.", "Without a U, r²SCAN can turn an insulating oxide or halide with moments into a metal.", "r²SCAN can give a metal moments that are too large, or that the real one lacks, and can choose the wrong order."], "caution": "The crystal's structure or ground state is in some doubt; see the notes after the results.", "values": {"plasma_frequency_eV": 2.35, "rms_fermi_velocity_1e5_m_per_s": 3.92, "resistivity_times_mean_free_path_1e-16_ohm_m2": 36.8, "lowest_plasma_frequency_eV": 0.57, "highest_plasma_frequency_eV": 2.85, "resistivity_times_mean_free_path_along_best_axis_1e-16_ohm_m2": 25.2, "resistivity_times_mean_free_path_along_worst_axis_1e-16_ohm_m2": 494, "spin_polarisation_of_current_percent": 9}, "structure": {"cell": {"a": 5.663, "c": 8.865}, "sites": [["Ag", "2a", 0, 0, 0], ["Ba", "4d", 0, 0.5, 0.25], ["Rh", "2b", 0, 0, 0.5], ["O", "4e", 0, 0, 0.284], ["O", "8h", 0.2123, 0.3085, 0]], "relaxed_in": "r²SCAN", "starting_structure": "a calculated one from the Alexandria database"}, "ground_state": {"method": "r²SCAN", "program": "dft", "energy_above_hull_meV_per_atom": 49, "magnetic_order": "ferromagnetic"}, "notes_on_the_results": {"notes": ["The plasma frequency is 2.85 eV in the ab plane and 0.57 along c, with a root mean square of 2.35.", "The resistivity times λ is 25.2 × 10⁻¹⁶ Ω m² in the ab plane and 494 along c, with a harmonic mean of 36.8.", "The mean plasma frequency is 1.74 eV for the majority spin and 1.58 eV for the minority spin, which add in squares. In these sums the two spins have 0.13 and 0.07 states per eV and atom, with root-mean-square velocities of 3.62 and 4.40 × 10⁵ m/s. With one relaxation time, the current's spin polarisation is 9%, in favour of the majority spin.", "The remaining notes are on the crystal's structure and ground state.", "The crystal's relaxation began in space group C2/m with 10 atoms in the primitive cell, and ended within 0.03 Å of the higher symmetry of space group I4/m.", "The ground state leaves out spin–orbit coupling, which is strong on Rh, and can change or remove the moments, and with them the order and any gap."]}, "run_times": {"this_property": ["r²SCAN single point with band energies, 7 runs (10 atoms, 9×9×9 k-mesh, spin-polarised): from 44 s (bands at 260 k-points) to 62 s (bands at 320 k-points) on 16 vCPUs (AMD EPYC), summing to 6.2 min.", "BoltzTraP2, band interpolation and Boltzmann transport, 3 runs (10 atoms, 7 bands): from 4 s (260 irreducible k-points) to 21 s (2,052 irreducible k-points) on 4 vCPUs (AMD EPYC), summing to 32 s.", "Together these used 1.7 vCPU-hours."]}}